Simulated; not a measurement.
{"formula": "Zn2NBr", "space_group": "Pna2_1", "property": "phonon spectrum", "method": {"name": "harmonic phonons by finite displacements in r²SCAN", "program": "The DFT code for the forces and phonopy 4.13 for the interpolation, with our own scripts for the force constants and sums", "known_error": "In our tests of r²SCAN on insulators without moments, the highest optical frequency at Γ, without any longitudinal shift, was typically 1.3% from the measured one (91 crystals) and the entropy at 298 K 1.2% (62), with nine in ten within about 6 and 4%, but one soft polar mode was 30% too low."}, "notes": ["The force constants are from frozen waves at 8 distinct wavevectors, on a superlattice that is at least 12 Å across.", "The LO–TO splitting is from Born charges and ε∞ found by perturbation theory with r²SCAN.", "The optical frequencies at Γ are without the shift of the longitudinal modes.", "The sums over the modes are given whether or not the crystal survives to each temperature, and leave out anharmonicity and thermal expansion.", "An instability between the calculated wavevectors could be missed, as could a weak one to a uniform strain.", "The Debye temperature is that of a Debye spectrum with the same mean frequency, and can lie far from the usual one, which rests on the sound waves.", "The dispersion's lines are in the reciprocal axes of the conventional cell, and run from Γ up to the wave that doubles the primitive cell. A point with * is interpolated, which is least sure for the lowest branches, and can make a real mode imaginary. At ζ = 0 the longitudinal modes have their shift for that direction.", "Wavevectors q are in the reciprocal axes of the conventional cell.", "The remaining notes are on the crystal's structure and ground state.", "The gap in r²SCAN is typically 20 to 30% too narrow, by our tests."], "caution": "Some of these results are doubtful; see the notes after them.", "structure": {"cell": {"a": 6.207, "b": 7.639, "c": 6.087}, "sites": [["Zn", "4a", 0.0076, 0.0118, 0], ["Zn", "4a", 0.1252, 0.6789, 0.2236], ["N", "4a", 0.0726, 0.1275, 0.7384], ["Br", "4a", 0.0845, 0.6156, 0.7423]], "relaxed_in": "r²SCAN", "starting_structure": "a calculated one from the Materials Project"}, "values": {"has_imaginary_modes": null, "highest_frequency_cm-1": 756, "optical_frequencies_at_gamma_cm-1": [12, 14, 34, 46, 54, 58, 68, 74, 76, 84, 87, 91, 94, 96, 105, 110, 110, 112, 112, 118, 128, 131, 137, 142, 148, 151, 152, 182, 182, 184, 257, 275, 352, 572, 573, 595, 632, 632, 637, 642, 648, 666, 685, 709, 719], "highest_longitudinal_frequency_at_gamma_cm-1": 756, "frequencies_at_zone_boundary_cm-1": {"q = (1/2, 0, 0)": [15, 15, 41, 41, 49, 49, 57, 57, 62, 62, 73, 73, 82, 82, 88, 88, 100, 100, 105, 105, 112, 112, 127, 127, 131, 131, 149, 149, 170, 170, 173, 173, 217, 217, 311, 311, 576, 576, 621, 621, 633, 633, 644, 644, 690, 690, 714, 714], "q = (0, 1/2, 0)": [17, 17, 40, 40, 53, 53, 54, 54, 62, 62, 74, 74, 77, 77, 87, 87, 98, 98, 109, 109, 116, 116, 128, 128, 129, 129, 153, 153, 168, 168, 170, 170, 213, 213, 325, 325, 581, 581, 620, 620, 636, 636, 644, 644, 687, 687, 714, 714], "q = (1/2, 1/2, 0)": [17, 17, 37, 37, 41, 41, 48, 48, 74, 74, 77, 77, 86, 86, 92, 92, 101, 101, 109, 109, 121, 121, 122, 122, 133, 133, 136, 136, 172, 172, 177, 177, 209, 209, 315, 315, 576, 576, 626, 626, 638, 638, 643, 643, 686, 686, 714, 714], "q = (0, 1/2, 1/2)": [23, 23, 42, 42, 64, 64, 69, 69, 74, 74, 76, 76, 90, 90, 94, 94, 97, 97, 112, 112, 120, 120, 128, 128, 135, 135, 147, 147, 164, 164, 174, 174, 212, 212, 308, 308, 587, 587, 600, 600, 643, 643, 658, 658, 691, 691, 705, 705], "q = (0, 0, 1/2)": [40, 40, 51, 51, 59, 59, 67, 67, 79, 79, 80, 80, 87, 87, 91, 91, 91, 91, 98, 98, 120, 120, 128, 128, 134, 134, 146, 146, 165, 165, 172, 172, 223, 223, 304, 304, 577, 577, 602, 602, 644, 644, 648, 648, 691, 691, 714, 714], "q = (1/2, 0, 1/2)": [41, 41, 41, 41, 68, 68, 68, 68, 85, 85, 85, 85, 87, 87, 87, 87, 100, 100, 100, 100, 122, 122, 122, 122, 148, 148, 148, 148, 153, 153, 153, 153, 268, 268, 268, 268, 592, 592, 592, 592, 650, 650, 650, 650, 699, 699, 699, 699], "q = (1/2, 1/2, 1/2)": [52, 52, 54, 54, 62, 62, 65, 65, 74, 74, 74, 74, 86, 86, 87, 87, 110, 110, 112, 112, 121, 121, 121, 121, 136, 136, 136, 136, 165, 165, 165, 165, 264, 264, 264, 264, 597, 597, 599, 599, 649, 649, 651, 651, 696, 696, 696, 696]}, "dispersion_cm-1": {"(ζ, 0, 0)": {"ζ = 0": [0, 0, 0, 12, 14, 34, 46, 54, 58, 68, 74, 77, 84, 91, 94, 96, 101, 110, 110, 110, 112, 118, 125, 128, 131, 137, 142, 148, 151, 153, 181, 182, 187, 257, 277, 352, 572, 573, 595, 631, 632, 638, 642, 651, 685, 706, 709, 719], "ζ = 1/4*": [13, 14, 30, 34, 37, 45, 52, 55, 64, 70, 72, 75, 81, 82, 90, 94, 100, 103, 107, 108, 113, 113, 121, 128, 131, 137, 141, 146, 158, 169, 177, 179, 195, 244, 286, 340, 574, 575, 604, 632, 633, 634, 641, 648, 685, 700, 710, 717], "ζ = 1/2": [15, 15, 41, 41, 49, 49, 57, 57, 62, 62, 73, 73, 82, 82, 88, 88, 100, 100, 105, 105, 112, 112, 127, 127, 131, 131, 149, 149, 170, 170, 173, 173, 217, 217, 311, 311, 576, 576, 621, 621, 633, 633, 644, 644, 690, 690, 714, 714]}, "(0, ζ, 0)": {"ζ = 0": [0, 0, 0, 12, 14, 34, 46, 54, 58, 68, 74, 76, 84, 87, 91, 96, 103, 105, 110, 112, 112, 116, 128, 129, 131, 137, 148, 151, 152, 158, 182, 184, 188, 257, 275, 354, 572, 573, 621, 632, 632, 637, 642, 648, 666, 701, 709, 719], "ζ = 1/4*": [12, 15, 28, 28, 37, 42, 46, 56, 63, 70, 70, 72, 79, 83, 91, 98, 99, 101, 108, 110, 115, 120, 121, 129, 129, 134, 150, 155, 158, 158, 178, 180, 195, 236, 298, 346, 576, 578, 618, 630, 632, 637, 640, 647, 673, 697, 710, 717], "ζ = 1/2": [17, 17, 40, 40, 53, 53, 54, 54, 62, 62, 74, 74, 77, 77, 87, 87, 98, 98, 109, 109, 116, 116, 128, 128, 129, 129, 153, 153, 168, 168, 170, 170, 213, 213, 325, 325, 581, 581, 620, 620, 636, 636, 644, 644, 687, 687, 714, 714]}, "(0, 0, ζ)": {"ζ = 0": [0, 0, 0, 12, 15, 34, 54, 58, 67, 74, 76, 84, 87, 91, 94, 96, 105, 110, 110, 111, 112, 113, 118, 128, 131, 137, 142, 148, 151, 152, 181, 184, 189, 257, 275, 352, 572, 574, 595, 631, 632, 637, 642, 648, 666, 685, 709, 756], "ζ = 1/4*": [24, 29, 29, 43, 57, 61, 63, 65, 67, 69, 73, 85, 89, 90, 92, 94, 95, 100, 101, 102, 107, 121, 122, 122, 131, 143, 149, 150, 155, 156, 174, 181, 200, 257, 272, 337, 572, 581, 588, 625, 635, 641, 645, 651, 678, 684, 704, 745], "ζ = 1/2": [40, 40, 51, 51, 59, 59, 67, 67, 79, 79, 80, 80, 87, 87, 91, 91, 91, 91, 98, 98, 120, 120, 128, 128, 134, 134, 146, 146, 165, 165, 172, 172, 223, 223, 304, 304, 577, 577, 602, 602, 644, 644, 648, 648, 691, 691, 714, 714]}}, "density_of_states": {"bin_width_cm-1": 40, "percent_of_modes": [5, 19, 21, 14, 8, 3, 1, 3, 1, 0, 0, 0, 0, 0, 5, 5, 7, 7, 1]}, "mean_frequency_cm-1": 249, "mean_frequency_by_element_cm-1": {"Zn": 156, "N": 593, "Br": 93}, "debye_temperature_of_the_mean_frequency_K": 479, "widest_gap_cm-1": 218, "branch_groups": [{"branches": 36, "range_cm-1": [0, 354], "kinetic_energy_percent": {"Zn": 63, "Br": 33}}, {"branches": 8, "range_cm-1": [572, 660], "kinetic_energy_percent": {"N": 92}}, {"branches": 4, "range_cm-1": [666, 756], "kinetic_energy_percent": {"N": 82, "Zn": 18}}], "zero_point_energy_meV_per_atom": 46.4, "vibrational_free_energy_meV_per_atom": {"50 K": 45, "100 K": 40, "200 K": 19, "298 K": -12, "600 K": -145, "1000 K": -378}, "vibrational_entropy_J_per_K_mol_atoms": {"50 K": 6.0, "100 K": 14.3, "200 K": 25.9, "298 K": 33.9, "600 K": 49.6, "1000 K": 61.9}, "isochoric_heat_capacity_J_per_K_mol_atoms": {"50 K": 9.2, "100 K": 14.6, "200 K": 18.7, "298 K": 21.0, "600 K": 23.7, "1000 K": 24.5}, "isochoric_specific_heat_at_298_K_J_per_g_K": 0.374, "mean_on_site_force_constant_N_per_m": {"Zn": 172, "N": 310, "Br": 46}, "rms_displacement_along_one_axis_at_298_K_Å": null, "rms_displacement_along_one_axis_at_0_K_Å": null, "rms_displacement_by_axis_at_298_K_Å": null}, "ground_state": {"method": "r²SCAN", "program": "dft", "energy_above_hull_meV_per_atom": 0, "magnetic_order": "none"}, "notes_on_the_results": {"notes": ["The zone's boundary is listed only where a wave doubles the cell. The softest mode there has 87% of its kinetic energy on Zn and 11% on Br. Zn moves furthest.", "A mode at Γ or on the zone's boundary is too soft, beside the calculation's noise, to be sure of its frequency or that it's real, so the displacements are unsettled and may be far off, and the sums at 50 to 200 K are less sure than the rest."]}, "run_times": {"this_property": ["r²SCAN single point, 25 runs (16 atoms, 64 k-points): 25 to 47 s each on 4 vCPUs (AMD EPYC), summing to 13 min.", "r²SCAN single point, 85 runs (32 atoms, 32 k-points): 14 to 31 s each on 16 vCPUs, summing to 29 min.", "r²SCAN DFPT permittivity and Born charges with their ground state (16 atoms, 54 k-points, further k-points of its own for the field's response): 28 s on 16 vCPUs (AMD EPYC).", "phonopy, phonon spectrum and thermal properties from given force constants (16 atoms): 3 s on 4 vCPUs (AMD EPYC).", "phonopy, phonon density of states from given force constants (16 atoms): 2 s on 4 vCPUs (AMD EPYC).", "phonopy, phonon dispersion from given force constants (16 atoms): 2 s on 4 vCPUs (AMD EPYC).", "Together these used 8.9 vCPU-hours."]}}